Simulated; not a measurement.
{"formula": "SbS2", "space_group": "C2/m", "property": "Seebeck coefficient against doping and temperature", "of": {"carriers": "holes"}, "method": {"name": "Boltzmann equation at a constant relaxation time, on HSE06's bands with spin–orbit coupling, as our own script fitted them to its levels and r²SCAN's", "program": "The DFT code and BoltzTraP2 26.3.1", "known_error": "In our tests on 16 doped crystals with gaps under 1 eV in r²SCAN, it missed 66 measured coefficients by 20 μV/K in the median, and nine in ten by under 70."}, "notes": ["BoltzTraP2 interpolated the bands from 617 k-points that symmetry leaves distinct, and misses further points near the edges by about 1 meV.", "Each mass is that of one parabolic band with as many holes and the same conductivity or Seebeck coefficient.", "The values without an axis are for grains of all orientations side by side. In so low a symmetry the axes are the conductivity's principal ones, which are found anew at each doping and temperature.", "While one sign of carrier conducts, the coefficient depends on how the relaxation time changes with energy, and not on its length. The second set of values has scattering in proportion to the density of states, which in doped crystals missed measurements by more, nearly always falling short, and sometimes had the wrong sign.", "Doping only moves the Fermi level in the static crystal's bands, which is crude at 10²¹ per cm³. Phonon drag and polarons are left out, and whether the crystal can be so doped or so heated isn't calculated.", "The remaining notes are on the crystal's structure and ground state.", "Without spin–orbit coupling, a narrow gap in r²SCAN+rVV10 of a compound of Sb, Te, Hg or Tl can be too wide as well as too narrow."], "caution": "Some of these results are doubtful; see the notes after them.", "structure": {"cell": {"a": 13.69, "b": 3.926, "c": 5.507, "beta": 109.3}, "sites": [["Sb", "4i", 0.1413, 0, 0.2554], ["S", "4i", 0.2185, 0, 0.7258], ["S", "4i", 0.4944, 0, 0.6824]], "relaxed_in": "r²SCAN+rVV10", "starting_structure": "a calculated one from the Alexandria database"}, "values": {"net_doping_per_cm3": [1e+18, 1e+19, 1e+20, 1e+21], "seebeck_coefficient_microvolt_per_K": {"300 K": [562, 369, 211, 94], "600 K": [712, 514, 322, 150], "900 K": [758, 567, 371, 181]}, "seebeck_coefficient_with_scattering_by_density_of_states_microvolt_per_K": {"300 K": [440, 246, 80, 42], "600 K": [581, 384, 199, 83], "900 K": [642, 470, 278, 124]}, "seebeck_coefficient_by_axis_microvolt_per_K": {"best conducting": {"300 K": [554, 361, 206, 96], "600 K": [714, 517, 326, 153], "900 K": [763, 572, 375, 185]}, "second": {"300 K": [556, 363, 208, 98], "600 K": [714, 517, 325, 156], "900 K": [765, 572, 375, 186]}, "third": {"300 K": [591, 397, 225, 81], "600 K": [702, 504, 309, 131], "900 K": [732, 549, 352, 162]}}, "conductivity_over_relaxation_time_1e18_per_ohm_m_s": {"300 K": [0.042, 0.42, 3.9, 31], "600 K": [0.033, 0.33, 3.2, 28], "900 K": [0.028, 0.28, 2.7, 25]}, "conductivity_over_relaxation_time_by_axis_1e18_per_ohm_m_s": {"best conducting": {"300 K": [0.06, 0.59, 5.4, 45], "600 K": [0.045, 0.45, 4.4, 40], "900 K": [0.039, 0.39, 3.8, 36]}, "second": {"300 K": [0.042, 0.42, 3.8, 30], "600 K": [0.033, 0.32, 3.2, 28], "900 K": [0.028, 0.28, 2.8, 25]}, "third": {"300 K": [0.025, 0.25, 2.5, 19], "600 K": [0.021, 0.21, 2.0, 16], "900 K": [0.017, 0.16, 1.6, 14]}}, "undoped_seebeck_coefficient_microvolt_per_K": {"900 K": -304}, "undoped_seebeck_coefficient_with_scattering_by_density_of_states_microvolt_per_K": {"900 K": -627}, "undoped_seebeck_coefficient_by_axis_microvolt_per_K": {"best conducting": {"900 K": -502}, "second": {"900 K": -66}, "third": {"900 K": -50}}, "undoped_conductivity_over_relaxation_time_1e18_per_ohm_m_s": {"900 K": 0.0038}, "undoped_conductivity_over_relaxation_time_by_axis_1e18_per_ohm_m_s": {"best conducting": {"900 K": 0.0064}, "second": {"900 K": 0.0028}, "third": {"900 K": 0.0023}}, "undoped_carriers_of_each_sign_per_cm3": {"900 K": 4.4e+16}, "fermi_level_below_the_valence_band_top_eV": {"300 K": [-0.09, -0.03, 0.04, 0.15], "600 K": [-0.27, -0.15, -0.03, 0.12], "900 K": [-0.48, -0.3, -0.12, 0.09]}, "conductivity_mass_in_electron_masses": {"300 K": [0.67, 0.67, 0.72, 0.9], "600 K": [0.86, 0.86, 0.88, 1.0], "900 K": [1.0, 1.0, 1.0, 1.1]}, "seebeck_mass_in_electron_masses": {"300 K": [1.7, 1.8, 2.3, 3.3], "600 K": [2.7, 2.7, 2.8, 3.0], "900 K": [2.7, 2.7, 2.8, 2.7]}, "highest_power_factor_over_relaxation_time_1e10_W_per_m_K2_s": {"300 K": 29, "600 K": 63, "900 K": 82}, "doping_at_that_power_factor_per_cm3": {"300 K": 6e+20, "600 K": 9e+20, "900 K": 1e+21}, "seebeck_coefficient_at_that_power_factor_microvolt_per_K": {"300 K": 117, "600 K": 158, "900 K": 181}, "gap_of_these_bands_eV": 1.34}, "ground_state": {"method": "r²SCAN+rVV10", "program": "dft", "energy_above_hull_meV_per_atom": 27, "magnetic_order": "none"}, "notes_on_the_results": {"notes": ["The bands are r²SCAN's, corrected by a fit to HSE06's own levels at 66 k-points. Near the edges the fit misses a point that is left out of it by about 3 meV, on average.", "The bands have a gap of 1.34 eV, against a gap of 0.93 eV in r²SCAN with spin–orbit coupling.", "Within 0.3 eV of their top, the valence bands have maxima at a point near k = (0.01, 0.49, −0.5) (2 valleys), at a point near k = (0.54, 0.31, 0.33) (4 valleys, 0.07 eV lower) and at a point near k = (0.42, 0, −0.5) (2 valleys, 0.08 eV lower). Here k is in the reciprocal axes of the conventional cell. Valleys with a barrier of under 15 meV between them count as one.", "At 900 K and light doping, the undoped crystal's own electrons and holes shrink the second set's values, which then hang on the gap.", "The undoped values hang on the gap, and the coefficient above all on the assumption that electrons and holes have the same relaxation time. At 900 K they hold only for a perfect crystal, since a real one's defects can outnumber so few carriers. At 300 and 600 K the gap is too wide for the sums to give them.", "The highest power factor is sought among the dopings of 10¹⁷ to 10²¹ per cm³ that give the coefficient the carriers' own sign, and leave the Fermi level within 0.5 eV of the gap. At 900 K it is still rising at one of those limits.", "The remaining notes are on the crystal's structure and ground state.", "Another structure of this formula, one built by analogy with a form of BiS₂, in space group C2/m too but with its atoms arranged differently, lies 20 meV per atom below the crystal."]}, "run_times": {"this_property": ["r²SCAN single point, 2 runs (6 atoms): 7 s (64 k-points) and 15 s (315 k-points) on 4 vCPUs (AMD EPYC).", "r²SCAN single point with band energies, 3 runs (6 atoms, 64 k-points): from 7 s (bands at 10 k-points) to 14 s (bands at 113 k-points) on 4 vCPUs (AMD EPYC), summing to 28 s.", "r²SCAN+SOC single point with band energies, 7 runs (6 atoms, 64 k-points): from 6 s (bands at 25 k-points) to 53 s (bands at 146 k-points) on 16 vCPUs (AMD EPYC), summing to 2.3 min.", "r²SCAN+SOC single point with band energies (6 atoms, 64 k-points, bands at 18 k-points): 17 s on 4 vCPUs (AMD EPYC).", "Gaussian-process model of a hybrid's correction to the bands, 3 runs: 1 to 2 s each on 4 vCPUs (AMD EPYC), summing to 4 s.", "HSE06+SOC single point with band energies, 2 runs (6 atoms, 48 k-points, light settings): 48 s (bands at 20 k-points) and 64 s (bands at 28 k-points) on 16 vCPUs (AMD EPYC).", "BoltzTraP2, band interpolation and Boltzmann transport (6 atoms, 5 bands, 617 irreducible k-points): 7 s on 4 vCPUs (AMD EPYC).", "BoltzTraP2, band interpolation and search for valleys (6 atoms, 5 bands, 617 irreducible k-points): 6 s on 4 vCPUs (AMD EPYC).", "Together these used 73 vCPU-minutes."]}}